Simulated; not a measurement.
{"formula": "CoPt2", "space_group": "I4_1/amd", "property": "Bader charges", "method": {"name": "r²SCAN, with Bader's analysis of the density", "program": "our DFT code", "known_error": "In our tests on over 100 crystals, our DFT code's and VASP's mean charges of an element differed by 0.01 e in the median, and by about 0.3 e at most, in perchlorates, where our DFT code's match a calculation with all the electrons."}, "notes": ["Sites are numbered by element in the order of the structure's list, and are given only where an element's atoms differ by 0.05 e or more.", "A Bader charge is not an oxidation state: in a salt it's usually smaller, and in an alloy it also counts how the atoms share the space.", "Our own script averages the atoms' charges, and gives any maximum of the density on a bond between two like atoms of a non-metal or metalloid to those atoms.", "Electrons between the atoms, as in an electride, count as an atom's unless the density has a maximum there.", "The values leave out spin–orbit coupling.", "The remaining notes are on the crystal's structure and ground state.", "r²SCAN puts the magnetic metals Cr, Fe and Co too low in energy beside many of their compounds, so one that has been made can seem unstable, most of all where that element is among its competing phases.", "r²SCAN can give a metal moments that are too large, or that the real one lacks, and can choose the wrong order."], "caution": "The crystal's structure or ground state is in some doubt; see the notes after the results.", "values": {"mean_charges_e": {"Co": 0.69, "Pt": -0.34}, "charges_of_unlike_sites_e": {"Pt1": -0.27, "Pt2": -0.42}, "mean_basin_volumes_Å3": {"Co": 10.0, "Pt": 16.3}}, "structure": {"origin_choice": 2, "cell": {"a": 3.849, "c": 22.967}, "sites": [["Co", "8e", 0, 0.25, 0.2897], ["Pt", "8e", 0, 0.25, 0.1233], ["Pt", "8e", 0, 0.25, 0.79]], "relaxed_in": "r²SCAN", "starting_structure": "a calculated one, made by putting other elements into a structure from the Materials Project or the Crystallography Open Database and relaxing it with the learned potential PET-OMat"}, "ground_state": {"method": "r²SCAN", "program": "our DFT code", "energy_above_hull_meV_per_atom": 24, "magnetic_order": "ferromagnetic"}, "notes_on_the_results": {"notes": ["The remaining notes are on the crystal's structure and ground state.", "The crystal lies 24 meV per atom above another structure of this formula, one from Alexandria in space group I4/mmm."]}, "run_times": {"this_property": ["Our DFT code, r²SCAN single point with Bader charges (12 atoms, 800 k-points, spin-polarised): 74 s on 4 vCPUs (Intel Xeon)."]}}